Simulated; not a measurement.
{"material": "Fm-3m ZrO₂(111) on monolayer MoS₂", "what": "A dielectric film's permittivity, and the inverse capacitance of its ideal interface, calculated in r²SCAN+rVV10", "check_against_measurements": "The interface capacitance from this method failed its check against measurements, so it is only an ideal, abrupt interface's and shouldn't be taken for a real device's. On six measured capacitors it did worse than guessing, being about 60 m²/F too low for two of amorphous Al₂O₃, for which sapphire stood in, and from 7 too low to 9 too high for the others. The permittivities were far better than guessing, but also missed the bars that were set beforehand: the static one through a few crystals with soft modes, and the electronic one narrowly.", "cell": {"method": "Both lattices are from r²SCAN+rVV10 in VASP, and the channel is strained to fit the film. This is the pair's smallest fit, whose faces needn't be those that would grow. The learned potential PET-MAD, with D3's dispersion, relaxed 32 placings and chose the endings and how the two lie, on a thicker channel that was then cut to one layer. r²SCAN+rVV10 in our DFT code then relaxed the stack to 0.01 eV/Å, within any symmetry that it nearly had, and with the channel's furthest plane of atoms held where that potential left it. The DFT runs have no spin. It wasn't searched for unstable modes, and nothing tests whether the two would react.", "film": {"bulk_lattice_lengths_A": [5.081, 5.081, 5.081], "atoms": 72, "thickness_between_outer_atoms_A": 22.0, "plane_at_the_interface_before_relaxing": "3 O"}, "channel": {"bulk_lattice_lengths_A": [3.175, 3.175, 12.402], "atoms": 12, "thickness_between_outer_atoms_A": 3.2, "plane_at_the_interface_before_relaxing": "4 S", "strain_in_the_plane": "−2.0% and −2.0%"}, "shortest_distance_across": "3.13 Å, from the channel's S to the film's O"}, "warnings": ["The film meets the channel with a bare cut of its crystal, whose atoms lack neighbours. A real, passivated face may lie further off, and each Å of vacuum adds 11.3 m²/F."], "definitions": "The permittivity is along the film's normal. For a film of thickness t, 1/C per area is t/(ε ε₀) plus this one interface's inverse capacitance, and a capacitor's other interface adds its own. t counts from where the film would begin if all its atoms had the density of its middle, and each Å by which that plane is moved into the film adds 11.29/ε m²/F. A negative value only means that the film acts thinner than t. The added oxide thickness is the same quantity in Å of SiO₂. The channel's quantum capacitance is left out, and is a further term in series, which can be far larger. Here t counts from 2.24 Å above the channel's highest atom. Our DFT code's own output counts t from the input's dielectric_boundary, midway between the two sides, so it prints another value.", "with_relaxed_ions": {"method": "r²SCAN+rVV10, on 6×6 k-points with 0.026 eV of Fermi–Dirac smearing. A charged sheet over the film draws in 3×10¹² electrons per cm², and the values come from a straight line through the potential's change in the film. The ions relax in its field, at 0 K, with the film free along its normal and in shear but clamped in its plane. Constant forces cancel those that the first relaxation left.", "program": "Our DFT code (PAW, 500 eV)", "known_error": "The permittivity was a median of 4% from measurements at room temperature, on 39 crystals, but four of the five measured above 30 came out 18 to 110% too high. The inverse capacitance failed its check, and in trials on about 40 stacks a thicker film, a tighter relaxation or an electrode's finer k-mesh moved it by up to 0.8 m²/F, but for one that then fell into another structure.", "warnings": ["Some of these results are doubtful; see the notes after them."], "errors_from_the_lines_bend_and_any_leak_alone": {"permittivity": 0.3, "inverse_capacitance_m2_per_F": 0.03}, "static_permittivity": 37.3, "inverse_interface_capacitance_m2_per_F": 9.3, "added_oxide_thickness_A": 3.2, "notes_on_the_results": {"warnings": ["So high a permittivity rests on a soft mode, and is very sensitive to the lattice and the temperature."]}}, "with_frozen_ions": {"method": "r²SCAN+rVV10, on 6×6 k-points with 0.026 eV of Fermi–Dirac smearing. A charged sheet over the film draws in 3×10¹² electrons per cm², and the values come from a straight line through the potential's change in the film. The ions are frozen.", "program": "Our DFT code (PAW, 500 eV)", "known_error": "The permittivity was 5% too high on average, against 36 measured crystals. This inverse capacitance wasn't compared with measurements. A k-mesh twice as fine moved it by up to 0.3 m²/F on ten electrodes. VASP repeated it within 0.5 on five of the six stacks that had a value in both codes.", "errors_from_the_lines_bend_and_any_leak_alone": {"permittivity": 0.02, "inverse_capacitance_m2_per_F": 0.08}, "electronic_permittivity": 5.34, "inverse_interface_capacitance_m2_per_F": 10.3, "added_oxide_thickness_A": 3.5}, "bulk_crystal": {"method": "The dielectric response of the film's bulk crystal in r²SCAN+rVV10, along the film's normal, at 0 K and in a fixed cell", "program": "our DFT code", "known_error": "Against measurements, the electronic value was 5% too high on average (41 crystals). The static one was a median of 5% off (43), but up to 60% too high where a mode is soft, and over three times too high in rutile.", "pressure_at_this_lattice_GPa": -0.4, "static_permittivity": 37.8, "electronic_permittivity": 5.33}, "structure": {"about": "As relaxed above. The first 72 atoms are the film's.", "cell_in_the_plane_A": [[0.0, 6.223], [-5.389, -3.111]], "symbols": "O Zr O O Zr O O Zr O O Zr O O Zr O O Zr O O Zr O O Zr O O Zr O O Zr O O Zr O O Zr O O Zr O O Zr O O Zr O O Zr O O Zr O O Zr O O Zr O O Zr O O Zr O O Zr O O Zr O O Zr O S Mo S S Mo S S Mo S S Mo S", "positions_A": "-1.74 0.93 34.13; -3.53 1.97 33.34; -3.53 -0.11 32.60; -3.53 1.97 31.20; -3.53 -0.11 30.46; -1.74 0.93 29.73; -3.53 -0.11 28.25; -1.74 0.93 27.52; -3.53 1.97 26.78; -1.74 0.93 25.32; -3.53 1.97 24.59; -3.53 -0.11 23.85; -3.53 1.97 22.39; -3.53 -0.11 21.66; -1.74 0.93 20.92; -3.53 -0.11 19.45; -1.74 0.93 18.73; -3.53 1.97 18.00; -1.75 0.92 16.52; -3.53 1.96 15.79; -3.53 -0.11 15.02; -3.54 1.99 13.65; -3.53 -0.11 12.87; -1.77 0.92 12.13; -3.53 4.04 34.13; 0.06 1.97 33.34; -5.33 3.00 32.60; -5.33 -1.15 31.20; 0.06 -0.11 30.46; -3.53 4.04 29.73; 0.06 -0.11 28.25; -3.53 -2.18 27.52; 0.06 1.96 26.78; -3.53 -2.18 25.32; -5.33 -1.15 24.59; 0.06 -0.11 23.86; -5.33 -1.15 22.39; 0.06 -0.11 21.66; -3.53 -2.18 20.92; 0.06 -0.11 19.46; -3.53 -2.18 18.73; -5.34 -1.15 18.00; -3.53 -2.18 16.52; -5.33 -1.14 15.79; 0.06 -0.11 15.06; 0.04 1.95 13.64; 0.06 -0.11 12.93; -3.53 -2.17 12.12; -5.33 0.93 34.13; -1.74 5.08 33.34; -1.74 3.00 32.60; -1.74 5.08 31.20; -1.74 3.00 30.46; -5.33 0.93 29.73; -1.74 3.00 28.25; 0.06 4.04 27.52; -1.74 -1.15 26.78; 0.06 4.04 25.32; -1.74 5.08 24.59; -1.74 3.00 23.86; -1.74 5.07 22.39; -1.74 3.00 21.66; 0.06 4.04 20.92; -1.74 3.00 19.46; 0.06 4.04 18.73; -1.73 5.07 18.00; -5.32 0.92 16.52; -1.74 -1.14 15.79; -1.73 3.00 15.06; -1.71 5.06 13.64; -1.74 3.00 12.92; -5.30 0.92 12.13; -0.84 1.00 6.00; -5.34 2.55 7.58; -0.84 1.00 9.15; -0.86 4.11 6.00; -5.34 -0.56 7.58; -0.86 4.11 9.15; -3.54 -0.56 6.01; -2.65 4.11 7.58; -3.54 -0.55 9.16; -3.54 2.55 6.00; -2.64 1.00 7.58; -3.54 2.55 9.16"}, "run_times": ["structure search with the learned potential PET-MAD and D3 (96 atoms): 180 s on 16 vCPUs (Intel Xeon).", "r²SCAN+rVV10 relaxation of the stack in our DFT code (84 atoms): 443 s on 16 vCPUs (AMD EPYC).", "r²SCAN+rVV10 gating of the stack with frozen ions in our DFT code (84 atoms): 502 s on 16 vCPUs (AMD EPYC).", "r²SCAN+rVV10 gating of the stack with relaxed ions in our DFT code (84 atoms): 5,923 s on 32 vCPUs (AMD EPYC).", "r²SCAN+rVV10 dielectric response of the bulk crystal in our DFT code (3 atoms): 14 s on 16 vCPUs (AMD EPYC)."]}